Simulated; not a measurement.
{"material": "amorphous SiO₂/largely crystalline HfO₂ with an oxide layer of 75% Th and 25% Ge", "family": "dipole layers between amorphous silica and largely crystalline hafnia", "design": {"dopant": "Ge", "codopant": "Th", "share": 75}, "added_cations_1e14_per_cm2": {"Ge": 1.81, "Th": 5.44}, "method": "Learned potentials made this structure. NEP89 quenched the two films, and PET-MAD relaxed them, and then, with every mass set to 25 u, melted the middle of the stack at 5000 K, held it at 3200 K for 4.5 ps, cooled it to 1400 K in 9 ps and then to 100 K, and relaxed it. r²SCAN at 500 eV (PAW, Γ point, dipole correction) then relaxed it for up to 12 steps, towards 0.12 eV/Å. Atoms tagged 0 stayed where the potentials put them, and those tagged 2 moved as one body. The undoped stacks' and crystalline oxides' values were calculated beforehand in the DFT code, with the same PAW files. A threshold shift is the vacuum step of a blank, which is the same stack with a layer of HfO₂, less this stack's.", "check_against_measurements": "This method missed its check: for six elements, differences between mean shifts were 0.32 V off, where 0.25 was allowed and predicting no change gives 0.44. That supports a large change's direction, and not its size. The other quantities are unchecked. No measured shift was compared for Ge. No measured shift was compared for Th.", "limits": "There is no silicon channel, gate metal or fixed charge, and the layer was put at the interface by hand. The potentials have no explicit long-range electrostatics. PET-MAD's energies favour large dipoles more than r²SCAN's do, so it probably exaggerates differences between layers. The slab's free faces can set its gap. The melt's height is fixed by an assumed volume for each oxide, which the added thickness mostly repeats.", "note": "This is one small glass. Its step scatters from glass to glass by 0.6 to 1.2 V, depending on the layer, so only the mean of many is a prediction. A state's shares are as the DFT code divides it among the atoms, and another division would give other shares.", "zero_of_the_shifts": "The blank only adds HfO₂ to HfO₂, which should shift nothing, yet its vacuum step lies 0.26 ± 0.05 V from that of the stack with no layer, for an unknown cause. So the zero of these shifts is unsure by about that much, and those from the blank were mostly more negative than the measured ones.", "threshold_shift_of_all_cells_V": {"mean": -0.305, "standard_error": 0.062, "cells": 126, "mean_from_the_stack_with_no_layer": -0.036}, "r2SCAN": {"vacuum_step_hafnia_less_silica_eV": -2.241, "slab_gap_eV": 4.174, "highest_filled_state_shares": {"Si": 0.03, "O": 0.95, "Hf": 0.0, "Th": 0.02, "Ge": 0.0}, "lowest_empty_state_shares": {"Si": 0.0, "O": 0.39, "Hf": 0.6, "Th": 0.0, "Ge": 0.0}, "threshold_shift_V": 0.547, "largest_force_left_eV_per_angstrom": 0.057, "dopants": {"Ge": {"effective_coordination_number": 3.97, "oxygen_bond_angstrom": 1.732, "share_of_its_oxygens_on_Si": 0.75, "share_of_its_oxygens_on_Hf": 0.12}, "Th": {"effective_coordination_number": 5.49, "oxygen_bond_angstrom": 2.334, "share_of_its_oxygens_on_Si": 0.45, "share_of_its_oxygens_on_Hf": 0.59}}, "Si_O_Si_bridges": 38, "oxygens_on_one_Si": 20, "O_O_bonds": 0}, "structure_from_the_learned_potentials": {"cell_angstrom": [10.5, 10.5, 30.0], "elements": "Si O O O O O Si O O O O O Si Si O Si O O O Si O O O Si O Si Si Si O O Si Si O Si Si Si O O O Si Si O Si O O Si O O O O O Si O Si O O O O Si O Si O Si O O O O O O O O O O O O O O O Hf Hf O O O O O Hf Hf Hf Hf O O O O O O O Hf O Hf Hf O Hf O Hf Hf O O O O O Hf O O O O O O Hf O O O Hf O O Hf Hf O Hf O O Hf O Hf Hf O Hf O O O O O O Hf Hf O O O O Th Th Th O Th O O Th O Ge O O O O O Ge O O Th O", "tags": "110111110011111110000100100001110110001000001000001010101010001011100111111222121221212111212211212222212221112112122112121111122212212211122211111111111111111111111111", "positions_angstrom": [[9.971, 0.909, 11.738], [10.49, 9.898, 11.58], [5.498, 1.942, 7.955], [6.637, 9.622, 11.773], [0.391, 1.626, 12.898], [5.289, 7.346, 12.044], [2.149, 6.426, 9.535], [5.349, 4.84, 14.22], [8.62, 5.064, 6.856], [3.021, 6.167, 8.162], [7.787, 5.936, 14.312], [8.448, 1.177, 12.219], [6.39, 8.143, 11.197], [5.862, 10.402, 15.59], [3.956, 3.752, 11.801], [0.354, 8.638, 12.554], [2.641, 2.128, 17.039], [2.45, 4.68, 5.952], [6.457, 4.384, 8.184], [3.416, 8.642, 6.416], [3.221, 0.674, 7.595], [8.13, 5.62, 9.507], [1.993, 8.897, 7.212], [6.089, 3.212, 7.133], [5.57, 3.753, 17.14], [8.752, 9.887, 7.478], [2.376, 6.126, 6.647], [6.188, 8.374, 7.967], [5.011, 3.895, 6.129], [3.882, 1.651, 10.1], [6.884, 4.678, 13.711], [4.13, 2.171, 11.658], [9.232, 0.253, 6.178], [8.016, 5.691, 11.124], [0.427, 5.718, 11.535], [0.744, 7.982, 7.739], [3.233, 3.182, 7.948], [9.786, 8.64, 7.65], [1.131, 7.668, 9.254], [7.53, 5.58, 7.971], [8.826, 3.444, 6.757], [0.48, 1.343, 7.795], [0.002, 1.269, 6.236], [3.533, 9.895, 5.386], [1.076, 5.3, 10.101], [3.462, 3.5, 6.349], [7.404, 2.807, 6.285], [4.726, 8.61, 7.35], [8.807, 0.345, 8.797], [3.287, 2.171, 5.442], [6.962, 4.819, 12.065], [3.953, 1.818, 8.497], [3.127, 6.715, 10.735], [2.821, 0.724, 5.989], [5.666, 1.335, 16.404], [9.991, 2.781, 5.829], [7.696, 3.436, 14.412], [9.069, 2.975, 8.299], [7.61, 6.389, 15.858], [6.768, 6.92, 7.549], [9.789, 1.638, 8.856], [0.836, 6.633, 6.809], [1.872, 1.511, 13.732], [7.237, 9.408, 7.303], [5.64, 1.736, 12.141], [10.252, 1.773, 10.391], [1.266, 5.136, 12.782], [3.229, 7.18, 5.735], [1.272, 0.677, 5.475], [9.427, 5.055, 11.728], [6.715, 9.575, 16.678], [6.112, 8.383, 9.592], [1.031, 5.306, 20.874], [8.949, 5.518, 20.855], [3.955, 7.134, 18.851], [10.147, 5.457, 24.565], [2.09, 5.463, 24.604], [7.658, 3.715, 22.796], [2.409, 5.481, 19.362], [0.942, 0.207, 24.185], [8.517, 3.585, 18.902], [10.185, 3.707, 22.607], [2.091, 8.956, 24.604], [7.901, 5.19, 16.954], [4.892, 5.469, 24.546], [10.091, 0.424, 20.403], [3.523, 8.962, 23.07], [10.178, 3.65, 20.283], [5.271, 7.277, 20.353], [4.008, 0.207, 18.76], [4.893, 1.968, 24.548], [0.868, 7.772, 15.801], [10.184, 7.209, 22.608], [4.933, 7.214, 22.587], [6.296, 9.241, 20.187], [9.055, 2.039, 21.066], [8.775, 5.465, 23.092], [6.241, 5.21, 20.336], [8.775, 1.965, 23.092], [0.943, 7.21, 24.186], [7.66, 7.217, 22.796], [6.183, 0.217, 24.179], [4.892, 8.966, 24.544], [2.735, 8.988, 18.915], [0.944, 3.708, 24.187], [2.404, 0.209, 22.786], [4.932, 3.712, 22.591], [1.128, 10.071, 19.331], [1.817, 8.638, 13.214], [4.503, 9.731, 15.072], [6.185, 3.716, 24.179], [1.414, 7.375, 19.283], [6.689, 7.141, 18.872], [7.332, 5.466, 24.609], [3.827, 1.954, 21.055], [2.407, 3.712, 22.789], [10.148, 8.965, 24.564], [2.698, 8.871, 15.048], [8.748, 7.506, 16.214], [2.094, 1.958, 24.604], [3.656, 3.858, 18.939], [6.185, 7.216, 24.176], [5.796, 2.055, 19.49], [0.613, 2.068, 19.528], [7.829, 5.478, 19.105], [0.355, 6.171, 17.161], [8.904, 0.459, 18.816], [3.524, 1.961, 23.072], [7.335, 1.968, 24.614], [7.656, 0.218, 22.798], [4.903, 3.668, 20.517], [7.332, 8.968, 24.61], [3.523, 5.464, 23.072], [4.403, 2.111, 17.807], [2.404, 7.212, 22.785], [8.774, 8.967, 23.09], [9.355, 8.899, 20.78], [0.516, 4.711, 18.575], [3.786, 5.516, 20.95], [4.931, 0.215, 22.591], [10.152, 1.958, 24.56], [10.183, 0.205, 22.605], [10.357, 7.047, 20.53], [5.029, 0.302, 20.469], [1.751, 2.934, 14.482], [10.348, 5.143, 15.634], [3.058, 1.374, 12.639], [6.131, 6.914, 16.145], [0.854, 0.992, 17.239], [3.761, 5.849, 12.617], [10.225, 3.748, 14.085], [9.721, 2.374, 16.107], [7.95, 9.019, 18.366], [6.863, 0.313, 14.352], [2.337, 5.836, 17.246], [4.409, 5.621, 16.351], [3.461, 6.954, 14.811], [9.896, 8.638, 15.417], [9.37, 6.928, 18.688], [1.732, 0.31, 14.817], [9.712, 9.926, 16.54], [0.154, 7.298, 11.697], [9.671, 8.774, 13.716], [6.844, 0.584, 12.631], [3.781, 8.978, 20.835], [2.409, 9.422, 17.02], [7.705, 2.777, 16.829], [7.765, 7.262, 11.389]]}, "structure_after_r2SCAN": {"cell_angstrom": [10.5, 10.5, 30.0], "elements": "Si O O O O O Si O O O O O Si Si O Si O O O Si O O O Si O Si Si Si O O Si Si O Si Si Si O O O Si Si O Si O O Si O O O O O Si O Si O O O O Si O Si O Si O O O O O O O O O O O O O O O Hf Hf O O O O O Hf Hf Hf Hf O O O O O O O Hf O Hf Hf O Hf O Hf Hf O O O O O Hf O O O O O O Hf O O O Hf O O Hf Hf O Hf O O Hf O Hf Hf O Hf O O O O O O Hf Hf O O O O Th Th Th O Th O O Th O Ge O O O O O Ge O O Th O", "tags": "110111110011111110000100100001110110001000001000001010101010001011100111111222121221212111212211212222212221112112122112121111122212212211122211111111111111111111111111", "positions_angstrom": [[10.179, 0.997, 11.648], [10.758, 10.023, 11.356], [5.498, 1.942, 7.955], [6.83, 9.685, 11.729], [0.606, 1.713, 12.797], [5.459, 7.418, 12.028], [2.225, 6.494, 9.538], [5.582, 5.057, 14.201], [8.62, 5.064, 6.856], [3.021, 6.167, 8.162], [8.076, 6.105, 14.152], [8.664, 1.233, 12.138], [6.538, 8.214, 11.16], [6.118, 10.72, 15.482], [4.146, 3.819, 11.74], [0.636, 8.82, 12.388], [2.923, 2.518, 16.871], [2.45, 4.68, 5.952], [6.457, 4.384, 8.184], [3.416, 8.642, 6.416], [3.221, 0.674, 7.595], [8.189, 5.621, 9.473], [1.993, 8.897, 7.212], [6.089, 3.212, 7.133], [5.918, 4.101, 16.994], [8.752, 9.887, 7.478], [2.376, 6.126, 6.647], [6.188, 8.374, 7.967], [5.011, 3.895, 6.129], [3.937, 1.668, 10.096], [7.098, 4.843, 13.67], [4.323, 2.237, 11.595], [9.232, 0.253, 6.178], [8.152, 5.766, 11.077], [0.572, 5.824, 11.53], [0.744, 7.982, 7.739], [3.233, 3.182, 7.948], [9.786, 8.64, 7.65], [1.155, 7.69, 9.251], [7.53, 5.58, 7.971], [8.826, 3.444, 6.757], [0.48, 1.343, 7.795], [0.002, 1.269, 6.236], [3.533, 9.895, 5.386], [1.198, 5.344, 10.115], [3.462, 3.5, 6.349], [7.404, 2.807, 6.285], [4.726, 8.61, 7.35], [8.807, 0.345, 8.797], [3.287, 2.171, 5.442], [7.117, 4.893, 12.024], [3.953, 1.818, 8.497], [3.222, 6.837, 10.71], [2.821, 0.724, 5.989], [5.842, 1.702, 16.16], [9.991, 2.781, 5.829], [7.902, 3.62, 14.404], [9.069, 2.975, 8.299], [7.938, 6.704, 15.651], [6.768, 6.92, 7.549], [9.789, 1.638, 8.856], [0.836, 6.633, 6.809], [2.067, 1.633, 13.629], [7.237, 9.408, 7.303], [5.856, 1.812, 11.994], [10.368, 1.892, 10.323], [1.432, 5.25, 12.763], [3.229, 7.18, 5.735], [1.272, 0.677, 5.475], [9.573, 5.173, 11.694], [6.975, 10.047, 16.681], [6.151, 8.424, 9.584], [1.46, 5.739, 20.71], [9.38, 5.964, 20.665], [4.399, 7.532, 18.613], [10.631, 5.899, 24.345], [2.574, 5.905, 24.385], [8.142, 4.157, 22.577], [2.802, 5.905, 19.191], [1.426, 0.65, 23.965], [8.922, 4.008, 18.758], [10.669, 4.149, 22.388], [2.575, 9.398, 24.385], [8.185, 5.553, 16.805], [5.376, 5.911, 24.326], [10.533, 0.875, 20.187], [4.007, 9.404, 22.85], [10.615, 4.07, 20.098], [5.69, 7.693, 20.125], [4.384, 0.626, 18.57], [5.377, 2.41, 24.328], [1.197, 8.072, 15.6], [10.668, 7.651, 22.389], [5.417, 7.656, 22.368], [6.753, 9.683, 19.966], [9.471, 2.465, 20.86], [9.259, 5.907, 22.873], [6.67, 5.622, 20.109], [9.259, 2.407, 22.872], [1.427, 7.652, 23.967], [8.144, 7.659, 22.577], [6.667, 0.659, 23.96], [5.376, 9.408, 24.324], [3.148, 9.398, 18.709], [1.428, 4.15, 23.967], [2.888, 0.651, 22.567], [5.416, 4.154, 22.372], [1.533, 10.493, 19.078], [2.108, 8.865, 13.024], [4.813, 9.97, 14.932], [6.669, 4.158, 23.96], [1.88, 7.814, 19.191], [7.12, 7.562, 18.672], [7.816, 5.909, 24.389], [4.3, 2.386, 20.835], [2.891, 4.154, 22.57], [10.632, 9.407, 24.344], [3.024, 9.077, 14.85], [9.094, 7.799, 15.979], [2.578, 2.4, 24.384], [4.037, 4.278, 18.755], [6.669, 7.658, 23.957], [6.239, 2.457, 19.235], [1.077, 2.491, 19.408], [8.267, 5.904, 18.912], [0.705, 6.486, 16.938], [9.36, 0.926, 18.569], [4.008, 2.403, 22.853], [7.819, 2.41, 24.395], [8.14, 0.66, 22.578], [5.344, 4.089, 20.277], [7.816, 9.41, 24.39], [4.007, 5.906, 22.852], [4.67, 2.492, 17.61], [2.888, 7.654, 22.565], [9.258, 9.409, 22.871], [9.788, 9.337, 20.561], [0.903, 5.12, 18.433], [4.24, 5.957, 20.737], [5.415, 0.657, 22.371], [10.636, 2.401, 24.341], [10.667, 0.647, 22.386], [10.785, 7.477, 20.327], [5.477, 0.719, 20.237], [1.93, 3.032, 14.401], [10.66, 5.384, 15.502], [3.304, 1.446, 12.626], [6.497, 7.343, 15.871], [1.157, 1.302, 16.993], [3.94, 5.92, 12.551], [10.412, 3.887, 14.026], [9.984, 2.637, 16.011], [8.389, 9.423, 18.193], [7.154, 0.499, 14.25], [2.684, 6.228, 17.091], [4.806, 6.045, 16.306], [3.747, 7.16, 14.668], [10.23, 8.943, 15.221], [9.806, 7.344, 18.469], [1.921, 0.452, 14.731], [10.024, 10.198, 16.371], [0.34, 7.405, 11.705], [9.969, 9.102, 13.542], [7.052, 0.674, 12.525], [4.251, 9.394, 20.626], [2.812, 9.657, 16.825], [7.962, 3.063, 16.83], [7.925, 7.345, 11.303]]}, "run_times": ["melt and quench of 2 cells with the learned potential PET-MAD, 64 runs (168 atoms): 3,576 to 6,918 s each on 4 vCPUs (AMD EPYC, Intel Xeon).", "r²SCAN relaxation, 127 runs (168 atoms): 183 to 1,219 s each on 16 vCPUs (AMD EPYC, Intel Xeon).", "HSE06 single point, 4 runs (168 atoms): 518 to 1,259 s each on 16 vCPUs (AMD EPYC, Intel Xeon)."]}